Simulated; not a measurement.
{"formula": "Ag3AlSn", "space_group": "P2_1/m", "property": "Mössbauer parameters", "of": {"nucleus": "119Sn"}, "method": {"name": "r²SCAN", "program": "dft", "known_error": "In our tests its isomer shifts missed 27 measured ones by 0.12 mm/s on average, and its splittings were typically a quarter off, and too large for tin(II)."}, "notes": ["The parameters are for atoms at rest. Velocities are for the γ ray of 23.87 keV. The splitting has the sign of eQVzz, for the excited level's tabulated quadrupole moment Q of −132 mb (Stone, IAEA, INDC(NDS)-0833, 2021).", "The isomer shift is against CaSnO₃ or SnO₂, from the density at the nucleus by a straight line that is fitted to the measured shifts of 27 sites. How well it ranks similar crystals hasn't been tested.", "Spin–orbit coupling is left out, which can move the gradients at and beside Sn. In our tests it moved some heavy elements' by next to nothing, and Bi's in Bi₂Se₃ by over half.", "The remaining notes are on the crystal's structure and ground state.", "r²SCAN puts grey tin, the reference for Sn, about 0.1 eV per atom too far below white tin, the metal (against the real difference in Mehl et al., arXiv:2010.07168). So a metal's formation energy can be about 0.1 eV too high for each Sn atom, as our fit to measured intermetallics also finds, with a wide scatter. That changes its energy above the hull only where elemental Sn is a competing phase."], "values": {"sites": {"Sn": {"isomer_shift_mm_per_s": 2.2, "quadrupole_splitting_mm_per_s": 0.72, "Vzz_1e21_V_per_m2": -8.04, "asymmetry": 0.73, "Vzz_axis": "towards a neighbouring Ag"}}}, "structure": {"cell": {"a": 6.542, "b": 4.081, "c": 7.008, "beta": 96.02}, "sites": [["Ag", "2e", 0.0617, 0.25, 0.1516], ["Ag", "2e", 0.6468, 0.25, 0.9327], ["Ag", "2e", 0.8212, 0.25, 0.5569], ["Al", "2e", 0.445, 0.25, 0.3529], ["Sn", "2e", 0.2361, 0.25, 0.754]], "relaxed_in": "r²SCAN", "starting_structure": "a calculated one from the Alexandria database"}, "ground_state": {"method": "r²SCAN", "program": "dft", "energy_above_hull_meV_per_atom": 117, "magnetic_order": "none"}, "notes_on_the_results": {"notes": ["By Löwdin's projections, Sn's valence shell holds 1.59 s and 3.06 p electrons, of which the p orbital along the axis of Vzz holds 1.11 electrons, and the two across it 0.98 each on average. These counts move charge from anions to cations, so they compare only between sites with like neighbours, and to about 0.03 electron. In our tests an imbalance of under 0.2 electron followed the gradient poorly. In a few test crystals an s electron was worth about +3.6 mm/s of shift, and a p electron −0.4."]}, "run_times": {"this_property": ["r²SCAN single point with electric field gradients, 2 runs (10 atoms): 15 s (990 k-points) and 32 s (2,016 k-points) on 16 vCPUs (AMD EPYC).", "r²SCAN single point (10 atoms, 448 k-points): 17 s on 16 vCPUs (AMD EPYC).", "Together these used 17 vCPU-minutes."]}}